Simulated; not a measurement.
{"formula": "NpSb2O6", "space_group": "C2/m", "property": "band gap", "method": {"name": "HSE06, without phonons or spin–orbit coupling", "program": "dft", "known_error": "We have no test on such magnets, and in our tests on four magnetic dioxides of actinides HSE06 missed the measured gap by 0.3 eV on average."}, "notes": ["Whether the gap is direct is judged in the zone of the magnetic cell, which is twice as large as the crystal's primitive cell and folds its bands.", "Spin–orbit coupling, which is left out, splits a partly filled f shell, and may change this gap markedly.", "The remaining notes are on the crystal's structure and ground state.", "A partly filled 5f shell has several states in r²SCAN, and a calculation can end in one that is up to 0.1 eV per atom above the lowest, with another gap and another ranking of the magnetic orders.", "The ground state's moments on neptunium are the spins alone, without the orbital moments that spin–orbit coupling brings. The real moments on neptunium, and their order, may be quite different, or they may vanish.", "r²SCAN puts the filled 5f levels of neptunium too high and the empty ones too low, so the real gap may be much wider than r²SCAN's, as it was by 1.5 to 2 eV in our tests of three dioxides.", "r²SCAN+rVV10 can choose the wrong magnetic order, or give one to a crystal that really has none."], "caution": "The crystal's structure or ground state is in some doubt; see the notes after the results.", "structure": {"cell": {"a": 13.648, "b": 3.953, "c": 5.055, "beta": 104.21}, "sites": [["Np", "2a", 0, 0, 0], ["Sb", "4i", 0.3092, 0, 0.2633], ["O", "4i", 0.0815, 0, 0.3368], ["O", "4i", 0.1971, 0, 0.9032], ["O", "4i", 0.4308, 0, 0.123]], "relaxed_in": "r²SCAN+rVV10", "starting_structure": "a guess, made by putting other elements into another crystal's structure, and relaxing or resizing it with learned potentials"}, "values": {"band_gap_eV": 2.01, "gap_type": "direct", "least_direct_gap_eV": 2.01, "band_gap_with_spin_orbit_eV": null, "sizes_of_the_largest_moments_within_atomic_spheres_μB": {"Np": 0.83}}, "ground_state": {"method": "r²SCAN+rVV10", "program": "dft", "energy_above_hull_meV_per_atom": 123, "band_gap_eV": 0.9, "band_gap_with_spin_orbit_eV": 0.72, "magnetic_order": "antiferromagnetic", "kind_of_order_is_decided_in_this_method": false}, "notes_on_the_results": {"notes": ["HSE06 with spin–orbit coupling isn't set up here for magnets. The change that the coupling makes in r²SCAN+rVV10 would leave a gap of 1.83 eV, but what it does to this partly filled shell there needn't hold in HSE06.", "The remaining notes are on the crystal's structure and ground state.", "The magnetic order is undecided, since the lowest states are too close to rank with confidence.", "The gap depends on the order: in r²SCAN+rVV10 and on the same k-points, another state, with a net moment of 1.0 μB per formula unit, has a gap that is 0.22 eV narrower."]}, "run_times": {"this_property": ["HSE06 single point with band energies, 2 runs (18 atoms, 36 k-points, bands at 8 k-points, spin-polarised): 5.6 to 9.3 min each on 16 vCPUs.", "PBEsol+U single point, 2 runs (18 atoms, 12 k-points, spin-polarised): 8 s each on 4 vCPUs (AMD EPYC).", "PBEsol+U search for the lowest filling of the orbitals (18 atoms, 12 k-points, spin-polarised, light settings): 51 s on 4 vCPUs (Intel Xeon).", "Together these used 4.1 vCPU-hours."]}}